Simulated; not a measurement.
{"property": "migration barrier, by several methods", "host": "BeO", "host_structure": "wurtzite", "defect": "interstitial B", "charge": 3, "unpaired_electrons": 0, "definition": "The highest point of the lowest path that was found on which the guest can travel without end in at least one direction, counted from the defect's lowest form (a form is a relaxed local minimum), at a fixed charge and spin. As for diffusion in equilibrium, the path needn't pass through that form, though a guest that starts there has to get out of it first. The guest may take a host atom's site while that atom stays beside it (within 3.3 Å for the lowest form, unless the path has a lower one, and about 4.6 Å on the way, or 0.3 Å more in the larger cell). It leaves out the energy to form the defect, and any trapping at others. That path is r²SCAN's, for travel in all three dimensions. A rough first look in r²SCAN tried the charges +3, +1 and −1. This one was taken as the lowest of those over part of the gap. It needn't be the stable one at a given Fermi level.", "in_every_method": "The structures are r²SCAN's, in fixed supercells on the host's r²SCAN lattice, and the other methods' values are at those. A method shares the doubts of those that it builds on. There is no zero-point, thermal or spin–orbit term, and the two functionals have no added dispersion term. The values are for supercells with no spin polarisation, and a state with opposite moments on two parts of the defect can be lower. A charged cell has a uniform background, and no correction, which would nearly cancel in a barrier.", "check_against_measurements": "The only measured barriers of interstitials in oxides were of H, Li and He in TiO₂, SnO₂ and In₂O₃. The methods agreed far better with each other than with those. The search can miss a lower form or path, which no later method would mend, and a measured barrier can include trapping or be along a harder direction.", "methods": [{"method": "r²SCAN", "program": "dft", "how": "Plane-wave PAW DFT, on the host's r²SCAN lattice, with the supercell fixed and all atoms free. Forms were relaxed from many starts and joined by climbing-image elastic bands, in r²SCAN at 420 eV, in 144 sites with one mean-value k-point. The search then went on from its low forms and hops in 432 sites with the Γ point. In all it took 160 relaxations and 135 bands in r²SCAN. r²SCAN's barrier is from single points on the deciding structures, at 520 eV with one mean-value k-point. Those runs were made earlier, and aren't among the times below.", "known_error": "It missed 5 measured barriers in oxides by 0.42 eV on average (at worst 1.16 too low).", "doubts": ["Some of these results are doubtful; see the notes after them."], "barrier_eV": 1.81, "notes_on_the_results": {"doubts": ["r²SCAN's barrier changed by +0.32 eV from the smaller supercell to the larger, so it may not be converged in the cell's size."]}}, {"method": "HSE06", "program": "dft", "how": "r²SCAN's value, plus the change from r²SCAN to HSE06 in self-consistent single points, in 144 sites at 520 eV with one mean-value k-point.", "known_error": "It missed 5 measured barriers in oxides by 0.44 eV on average (at worst 1.17 too low).", "barrier_eV": 1.77}, {"method": "RPA+ on r²SCAN's orbitals", "program": "dft", "how": "r²SCAN's value, plus the change from r²SCAN to exact exchange with random-phase correlation and a local short-range correction, evaluated once on r²SCAN's orbitals. That is for the whole cell of 144 sites at 500 eV, without the cores' correlation, at the one k-point (½, ½, 0).", "known_error": "It missed 5 measured barriers in oxides by 0.47 eV on average (at worst 1.16 too low). Another k-point moved its change by up to 0.24 eV in a test with a small gap, and by 0.03 or less in four others.", "barrier_eV": 1.98, "each_run_with_its_scf": ["33.6 minutes on 32 vCPUs, with 22 GiB", "15.7 minutes on 32 vCPUs, with 22 GiB"]}, {"method": "RPA+ on HSE06's orbitals", "program": "dft", "how": "HSE06's value, plus the change from HSE06 to exact exchange with random-phase correlation and a local short-range correction, evaluated once on HSE06's orbitals. That is for the whole cell of 144 sites at 500 eV, without the cores' correlation, at the one k-point (½, ½, 0).", "known_error": "It missed 5 measured barriers in oxides by 0.47 eV on average (at worst 1.16 too low). Other k-points moved its change by up to 0.05 eV in five hops in Si and Ge.", "barrier_eV": 1.97, "each_run_with_its_scf": ["26.2 minutes on 32 vCPUs, with 28 GiB", "20.8 minutes on 32 vCPUs, with 28 GiB"]}, {"method": "CCSD(T) embedded in RPA+", "program": "dft", "how": "The value in RPA+ on HSE06's orbitals, plus the change when coupled cluster with singles, doubles and perturbative triples replaces it for a region around the defect, in the same cell and at the same k-point. It keeps about 8 to 11 virtual natural orbitals for each occupied one, with an MP2 correction for more. The rest of the crystal stays in RPA+.", "known_error": "It missed 5 measured barriers in oxides by 0.46 eV on average (at worst 1.13 too low). A larger region or more virtual orbitals moved it by up to 0.03 eV in five simple closed-shell hops.", "why_null": "It wasn't run, since a region of whole shells, with all the nearest neighbours of the atoms that change, would have over about 48 occupied orbitals, the limit that was set for these machines' memory.", "barrier_eV": null}], "structures": {"about": "r²SCAN's places in the smaller cell, in Å, of the atoms near the change, at the minimum and then at the saddle, where like atoms are paired by nearness. The saddle needn't lie beside the minimum, so the arrows needn't show a single hop, and an atom's periodic image may be nearer to the guest than the place that is shown.", "unit_cell_ang": [[2.69, 0.0, 0.0], [-1.345, 2.33, 0.0], [0.0, 0.0, 4.37]], "supercell_ang": [[0.0, 9.319, 0.0], [-8.071, -4.66, 0.0], [0.0, 0.0, 13.109]], "atoms": ["B 0.00 0.00 0.00 → -0.62 0.75 0.73", "Be -1.35 2.47 -5.34 → -1.42 2.38 -4.45", "Be -1.38 1.28 -3.73 → -0.01 1.60 -2.82", "Be 0.07 1.57 -2.11 → 0.09 -0.05 -1.00", "O -0.01 0.00 1.50 → -0.01 0.03 1.74", "O 0.01 1.43 -0.48 → 0.00 1.43 -0.37", "O 1.22 -0.70 -0.53 → 1.40 -0.81 -0.67", "O -1.35 2.33 1.64 → -1.30 1.91 1.43", "O -1.24 -0.70 -0.52 → -1.28 -0.57 -0.35", "O -1.34 2.28 -2.59 → -1.38 2.35 -2.77", "O -1.35 3.97 -5.02 → -1.35 3.90 -4.93", "O 1.34 2.33 -2.72 → 1.36 2.34 -2.77", "O -2.61 1.54 -4.88 → -2.71 1.56 -4.94", "O -0.05 0.05 -2.80 → -0.01 -0.01 -2.63", "O -0.09 1.54 -4.89 → -0.01 1.55 -4.82", "O -1.35 2.34 -6.99 → -1.35 2.34 -7.09", "O -2.63 0.06 -2.79 → -2.72 0.01 -2.77", "Be 0.00 1.59 2.16 → 0.12 1.62 2.38", "Be -1.39 2.34 0.02 → -1.48 2.42 -0.17", "Be -1.35 4.07 -6.68 → -1.36 3.90 -6.58", "Be 1.34 -0.76 -2.24 → 1.51 -0.87 -2.30", "Be -2.77 -0.13 -4.46 → -2.74 0.02 -4.44", "Be 0.06 -0.11 -4.47 → 0.01 -0.05 -4.57", "Be -2.77 1.60 -2.08 → -2.74 1.56 -2.25", "Be 0.06 1.50 -6.69 → -0.01 1.57 -6.59", "Be -2.77 1.50 -6.69 → -2.71 1.56 -6.59", "Be -1.33 -0.79 -2.21 → -1.43 -0.79 -2.51", "Be 1.34 2.35 -4.36 → 1.41 2.37 -4.44", "Be -1.38 -0.80 2.15 → -1.45 -0.85 2.27", "O -1.35 -0.78 -4.94 → -1.36 -0.78 -4.90", "Be -2.71 0.03 0.02 → -2.80 0.02 -0.01", "O -2.70 0.00 1.64 → -2.76 -0.06 1.65", "Be 1.39 2.34 0.02 → 1.40 2.35 0.03", "Be -2.70 4.67 -4.40 → -2.70 4.67 -4.41", "Be 2.70 1.57 -2.20 → 2.70 1.56 -2.22", "O -2.72 1.56 -0.50 → -2.74 1.57 -0.61", "Be -4.05 2.35 -4.36 → -4.06 2.34 -4.41", "Be 1.34 3.90 -2.20 → 1.33 3.89 -2.21", "Be 1.37 -0.79 2.15 → 1.40 -0.80 2.18", "Be -1.35 3.89 -2.20 → -1.35 3.92 -2.24", "Be 0.00 4.67 -4.40 → 0.00 4.67 -4.40", "Be -2.71 1.56 2.18 → -2.77 1.47 2.19", "Be 1.32 -2.35 0.00 → 1.34 -2.33 -0.04", "O 1.34 2.33 1.64 → 1.35 2.34 1.67", "Be 2.70 0.04 0.00 → 2.70 0.01 -0.04", "Be -1.33 -2.36 0.00 → -1.33 -2.30 0.04", "O -4.04 2.34 -2.72 → -4.05 2.34 -2.76", "O 1.32 3.87 -4.93 → 1.34 3.90 -4.93", "O 1.34 3.87 -0.55 → 1.32 3.87 -0.55", "O -4.03 3.88 -4.93 → -4.03 3.89 -4.94", "O 2.70 1.57 -0.55 → 2.68 1.56 -0.56", "O -0.01 -3.11 -0.56 → -0.02 -3.07 -0.56", "O -0.01 4.66 -2.75 → -0.01 4.67 -2.74", "O 2.67 0.01 -2.73 → 2.72 0.01 -2.78", "O -1.35 3.87 -0.55 → -1.35 3.91 -0.57", "O -2.69 4.66 -2.75 → -2.69 4.68 -2.74", "O 1.34 -2.32 1.62 → 1.34 -2.31 1.61", "O 2.68 0.01 1.62 → 2.68 0.00 1.62", "O -1.35 -2.32 1.62 → -1.35 -2.33 1.66", "O 0.02 4.69 -7.14 → -0.01 4.66 -7.11", "O -2.72 4.69 -7.14 → -2.70 4.66 -7.12", "O 1.33 -2.31 -2.74 → 1.35 -2.36 -2.78", "O -1.35 -2.31 -2.73 → -1.35 -2.32 -2.74", "O 1.33 2.33 -7.12 → 1.34 2.34 -7.07", "O -4.04 2.33 -7.11 → -4.04 2.33 -7.13", "Be 1.34 3.89 -6.59 → 1.34 3.90 -6.58", "Be -0.01 -3.11 -2.21 → 0.00 -3.11 -2.21", "Be -4.05 3.89 -6.59 → -4.04 3.88 -6.59"]}, "run_times": ["r²SCAN single point, in the DFT code, 2 runs (145 atoms): 9 to 11 s each on 16 vCPUs (AMD EPYC).", "HSE06 single point, in the DFT code, 2 runs (145 atoms): 24 to 34 s each on 16 vCPUs (AMD EPYC).", "RPA+ single point on r²SCAN's orbitals, in the DFT code, 2 runs (145 atoms): 945 to 2,018 s each on 32 vCPUs (AMD EPYC).", "RPA+ single point on HSE06's orbitals, in the DFT code, 2 runs (145 atoms): 1,247 to 1,572 s each on 32 vCPUs (AMD EPYC)."]}